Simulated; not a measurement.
{"formula": "TlI", "space_group": "Pm-3m", "property": "the optical frequencies, with the atoms that move in each", "method": {"name": "lattice dynamics at Γ, starting from the crystal as relaxed in r²SCAN-L", "program": "VASP 6.6.1", "run_in": "r²SCAN-L", "as_run": ["VASP calculated the vibrations at Γ from displacements in r²SCAN-L, for the relaxed crystal."], "in_general": "The harmonic frequencies at the zone centre of the primitive cell are calculated in the ground state's own method and magnetic order, for a metal or an insulator. They leave out the longitudinal shift, anharmonicity and the rest of the zone, so they can't show that a crystal is stable. Against 15 or more crystals' measurements, r²SCAN's and HSE06's highest frequency was typically 2 or 3% off, more if soft. Our DFT code gives the force constants, or VASP the forces on displaced atoms, from which our own scripts take them. The scripts impose the crystal's symmetry and the acoustic sum rule, and find the modes."}, "notes": ["VASP calculated the vibrations at Γ from displacements in r²SCAN-L, for the relaxed crystal."], "structure": {"cell": {"a": 4.256}, "sites": [["Tl", "1a", 0, 0, 0], ["I", "1b", 0.5, 0.5, 0.5]], "relaxed_in": "r²SCAN-L", "starting_structure": "a calculated one from the Materials Project"}, "values": {"lowest_optical_vibration_at_Γ_in_cm⁻¹": 26, "highest_vibration_at_Γ_without_the_longitudinal_shift_in_cm⁻¹": 26}, "notes_on_the_results": {"notes": ["Optical vibrations at Γ in cm⁻¹: 26 (×3). Its kinetic energy is 62% I and 38% Tl. In a polar crystal these are the transverse frequencies.", "Each element's frequency in cm⁻¹, if one of its atoms moved in every primitive cell, all in step, with the other atoms held, as a root mean square over sites and directions: Tl 16 and I 21. The root mean square of all the frequencies at Γ, with the three acoustic ones as zero, is 19 cm⁻¹."]}, "run_times": {"this_calculation": ["VASP, r²SCAN-L forces in one displaced cell for Γ phonons, 2 runs (2 atoms, 256 k-points): 3.0 to 3.2 min each on 16 vCPUs."]}}